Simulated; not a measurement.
{"formula": "MoFe2Ni", "space_group": "P4/mmm", "property": "orbital make-up of the electronic states", "method": {"name": "r²SCAN, with Löwdin's projections of the states", "program": "our DFT code", "known_error": "In our tests on 61 crystals, our DFT code and VASP agreed within 0.05 eV on a centre and 1 point on a share nine times in ten, but another choice of orbitals often changes a share by 10 to 60% of itself, and typically moves a centre by 0.1 eV, or by 0.3 for an early metal's d and 0.7 for a metal's p."}, "notes": ["Our DFT code projects the states on free atoms' orbitals, made orthogonal by Löwdin's method, and our own script averages over energy, so counts and shares are approximate.", "A shell's centre is the mean energy of the middle 80% of its filled states, over all its element's atoms, and its marks are the means around their 10% and 90% points. Its count includes its share of the bonds, so a formally empty shell has one too.", "Energies are from the Fermi level, and states are counted down to −12 eV, or −17 for Mo 4d. A shell may have gaps between its marks, so its centre is a mean and needn't be a level. Weight in a distant band can pull a mark far out, and the centre too.", "Densities of states are of both spins, and are converged to about 5%, except beside narrow peaks and in dips. Those at the Fermi level are averaged over about 0.1 eV, so beside a steep edge they take in its tail.", "The rest of the states lies in shells that aren't named, such as most elements' outer s, or in no orbital, as between the atoms. Most metals' empty p shells aren't projected on, so their neighbours' counts and shares take in part of that weight.", "The remaining notes are on the crystal's structure and ground state.", "r²SCAN puts the magnetic metals Cr, Fe and Co too low in energy beside many of their compounds, so one that has been made can seem unstable, most of all where that element is among its competing phases.", "r²SCAN can give a metal moments that are too large, or that the real one lacks, and can choose the wrong order."], "values": {"filled_shells": {"Mo 4d": {"electrons_per_atom": 5.4, "centre_eV": -3.59, "lower_mark_eV": -5.5, "upper_mark_eV": -1.2}, "Fe 3d": {"electrons_per_atom": 6.8, "centre_eV": -2.66, "lower_mark_eV": -4.7, "upper_mark_eV": -0.9}, "Ni 3d": {"electrons_per_atom": 8.8, "centre_eV": -2.66, "lower_mark_eV": -4.5, "upper_mark_eV": -1.2}}, "states_at_the_fermi_level_per_eV_per_atom": 0.62, "mean_states_per_eV_per_atom_in_ranges_from_the_fermi_level": {"−1.5 to 0 eV": 0.96, "−0.3 to 0 eV": 0.48, "0 to 0.3 eV": 1.08, "0 to 1.5 eV": 1.2}, "shares_at_the_fermi_level_percent": {"Fe 3d": 50, "Mo 4d": 32, "Ni 3d": 10, "the rest": 8}, "states_at_the_fermi_level_per_eV_per_atom_of_its_element": {"Mo 4d": 0.8, "Fe 3d": 0.61, "Ni 3d": 0.25}}, "structure": {"cell": {"a": 3.596, "c": 3.697}, "sites": [["Mo", "1a", 0, 0, 0], ["Fe", "2e", 0, 0.5, 0.5], ["Ni", "1c", 0.5, 0.5, 0]], "relaxed_in": "r²SCAN", "starting_structure": "a calculated one from the Alexandria database"}, "ground_state": {"method": "r²SCAN", "program": "our DFT code", "energy_above_hull_meV_per_atom": 257, "magnetic_order": "ferrimagnetic"}, "notes_on_the_results": {"notes": ["Within 1.5 eV of the Fermi level the density of states, per eV and atom and averaged over about 0.1 eV, is highest (1.59) at the lower end of that range. Within 1.5 eV of the Fermi level it is lowest (0.46) at −0.25 eV."]}, "run_times": {"this_property": ["Our DFT code, r²SCAN single point with density of states (4 atoms, 10×10×10 k-mesh, 18×18×18 k-mesh for the density of states, spin-polarised): 90 s on 4 vCPUs (Intel Xeon)."]}}